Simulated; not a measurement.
{"formula": "MgTeO4", "space_group": "Pnc2", "property": "band gap under pressure", "method": {"name": "r²SCAN, from cells of slightly less and more volume with the shape and atoms relaxed, at 0 K", "program": "dft", "known_error": "In our tests of r²SCAN on nine mostly stiff crystals without moments, the gap's dE/d ln V was on average 1.0 eV from the measured one and its dE/dP 7 meV per GPa, though a soft crystal's error per GPa can be many times that."}, "notes": ["The slopes leave out spin–orbit coupling, which can change them.", "The remaining notes are on the crystal's structure and ground state.", "The gap in r²SCAN is typically 20 to 30% too narrow, by our tests."], "values": {"gap_slope_with_pressure_meV_per_GPa": 38.9, "gap_slope_with_log_volume_eV": -5.75, "least_direct_gap_slope_with_log_volume_eV": -5.75, "hydrostatic_bulk_modulus_GPa": 148}, "structure": {"cell": {"a": 5.125, "b": 4.612, "c": 5.567}, "sites": [["Mg", "2a", 0, 0, 0], ["Te", "2b", 0.5, 0, 0.3198], ["O", "4c", 0.1936, 0.2079, 0.2857], ["O", "4c", 0.3392, 0.743, 0.5562]], "relaxed_in": "r²SCAN", "starting_structure": "a calculated one from the Open Quantum Materials Database"}, "ground_state": {"method": "r²SCAN", "program": "dft", "energy_above_hull_meV_per_atom": 21, "band_gap_eV": 2.2, "band_gap_with_spin_orbit_eV": 2.21, "magnetic_order": "none"}, "notes_on_the_results": {"notes": ["With 2% less and more volume (steps of 0.02 in ln V), and the shape and atoms relaxed, the pressure changes by +3.10 and −2.81 GPa, which is a bulk modulus of 148 GPa. Each 1% of volume changes a by 0.39%, b by 0.34% and c by 0.28%.", "The r²SCAN gap changes by +118 meV when squeezed and by −112 meV when stretched, so dE/d ln V is −5.75 eV and dE/dP is 38.9 meV per GPa.", "The gap stays direct, so the least direct gap has nearly the same slope.", "The remaining notes are on the crystal's structure and ground state.", "The crystal lies 21 meV per atom above another structure of this formula, one from the Materials Project in space group P2/c."]}, "run_times": {"this_property": ["r²SCAN relaxation in a fixed cell, 6 runs (12 atoms, 300 k-points): from 10 s (5 steps) to 17 s (2 steps) on 16 vCPUs, summing to 87 s.", "r²SCAN single point with band energies, 3 runs (12 atoms, 72 k-points, bands at 66 k-points): 18 to 20 s each on 4 vCPUs (Intel Xeon), summing to 56 s.", "Together these used 27 vCPU-minutes."]}}